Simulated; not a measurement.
{"formula": "BaCaAsF", "space_group": "P4/nmm", "property": "spin–orbit splittings at the band edges", "method": {"name": "r²SCAN with spin–orbit coupling", "program": "dft", "known_error": "In our tests on 11 semiconductors with no atom heavier than tellurium, r²SCAN's split-off energies were typically 5% under the measured ones (in Carrier and Wei, arXiv:cond-mat/0403409), while its gaps are usually too narrow, and its spin splittings have had only one test against measurement (Sakano et al., arXiv:1205.3005)."}, "notes": ["The bands, and so the gap, were made self-consistent with spin–orbit coupling, with no atom moved.", "The crystal has an inversion, which with time reversal keeps every level twofold, so no band's spins are split.", "The remaining notes are on the crystal's structure and ground state.", "The gap in r²SCAN+rVV10 is typically 20 to 30% too narrow, by our tests."], "values": {"r²SCAN_gap_without_the_coupling_eV": 1.8, "r²SCAN_gap_with_the_coupling_eV": 1.72, "valence_top_at": "Z", "conduction_bottom_at": "M", "valence_spin_splitting_meV": 0, "valence_spin_splitting_coefficient_α_eV_Å": 0, "conduction_spin_splitting_meV": 0, "conduction_spin_splitting_coefficient_α_eV_Å": 0}, "structure": {"origin_choice": 2, "cell": {"a": 4.746, "c": 9.325}, "sites": [["Ba", "2c", 0.25, 0.25, 0.3706], ["Ca", "2a", 0.75, 0.25, 0], ["As", "2c", 0.25, 0.25, 0.8191], ["F", "2b", 0.75, 0.25, 0.5]], "relaxed_in": "r²SCAN+rVV10", "starting_structure": "a calculated one from the Alexandria database"}, "ground_state": {"method": "r²SCAN+rVV10", "program": "dft", "energy_above_hull_meV_per_atom": 70, "magnetic_order": "none"}, "notes_on_the_results": {"notes": ["Without the coupling, neither edge is a threefold level that lies clear of the other bands, so no split-off energy is given."]}, "run_times": {"this_property": ["r²SCAN single point, 2 runs (8 atoms): 4 s (75 k-points) and 12 s (192 k-points) on 4 vCPUs (AMD EPYC).", "r²SCAN single point with band energies, 2 runs (8 atoms, 75 k-points): 9 s (bands at 20 k-points) and 17 s (bands at 59 k-points) on 4 vCPUs (AMD EPYC).", "r²SCAN+SOC single point with band energies (8 atoms, 75 k-points, with a search for the band edges over many further k-points): 9 s on 16 vCPUs (AMD EPYC).", "Together these used 5.2 vCPU-minutes."]}}